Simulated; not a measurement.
{"formula": "C26H24N2O6", "space_group": "P-1", "property": "spin–orbit splittings at the band edges", "method": {"name": "r²SCAN with spin–orbit coupling", "program": "dft", "known_error": "In our tests on 11 semiconductors with no atom heavier than tellurium, r²SCAN's split-off energies were typically 5% under the measured ones (in Carrier and Wei, arXiv:cond-mat/0403409), while its gaps are usually too narrow, and its spin splittings have had only one test against measurement (Sakano et al., arXiv:1205.3005)."}, "notes": ["The bands, and so the gap, were made self-consistent with spin–orbit coupling, with no atom moved.", "The crystal has an inversion, which with time reversal keeps every level twofold, so no band's spins are split.", "Coordinates of k are in the reciprocal axes of the conventional cell."], "caution": "The crystal's structure or ground state is in some doubt; see the notes after the results.", "structure": {"cell": {"a": 7.774, "b": 8.251, "c": 9.692, "alpha": 94, "beta": 110.21, "gamma": 113.14}, "sites": [["C", "2i", 0.0099, 0.2512, 0.4568], ["C", "2i", 0.0293, 0.3434, 0.9838], ["C", "2i", 0.079, 0.2659, 0.6149], ["C", "2i", 0.1122, 0.3887, 0.4], ["C", "2i", 0.1666, 0.6699, 0.0537], ["C", "2i", 0.1964, 0.5154, 0.0386], ["C", "2i", 0.2261, 0.9348, 0.7892], ["C", "2i", 0.2463, 0.4171, 0.7143], ["C", "2i", 0.2876, 0.5451, 0.5004], ["C", "2i", 0.3517, 0.5587, 0.6585], ["C", "2i", 0.3705, 0.1536, 0.2925], ["C", "2i", 0.402, 0.6877, 0.4492], ["C", "2i", 0.4271, 0.1655, 0.4473], ["H", "2i", -0.0024, 0.155, 0.6564], ["H", "2i", 0.0625, 0.3809, 0.2796], ["H", "2i", 0.1029, 0.9236, 0.8239], ["H", "2i", 0.1961, 0.2139, 0.0112], ["H", "2i", 0.2392, 0.0408, 0.2048], ["H", "2i", 0.2961, 0.8035, 0.0942], ["H", "2i", 0.2842, 0.8387, 0.831], ["H", "2i", 0.2989, 0.4302, 0.835], ["H", "2i", 0.3496, 0.5283, 0.0678], ["H", "2i", 0.3483, 0.0727, 0.8352], ["H", "2i", 0.3349, 0.0561, 0.4843], ["H", "2i", 0.354, 0.6786, 0.3288], ["O", "2i", 0.048, 0.1879, 0.9635], ["O", "2i", 0.1574, 0.9047, 0.6282], ["O", "2i", 0.4323, 0.2692, 0.0962], ["N", "2i", 0.4806, 0.286, 0.2417]], "relaxed_in": "r²SCAN+rVV10", "starting_structure": "a measured one from the Crystallography Open Database"}, "values": {"r²SCAN_gap_without_the_coupling_eV": 1.94, "r²SCAN_gap_with_the_coupling_eV": 1.94, "valence_top_at": "near k = (−0.21, 0.46, 0.42)", "conduction_bottom_at": "zone-boundary point k = (0.5, 0, −0.5)", "valence_spin_splitting_meV": 0, "valence_spin_splitting_coefficient_α_eV_Å": 0, "conduction_spin_splitting_meV": 0, "conduction_spin_splitting_coefficient_α_eV_Å": 0}, "ground_state": {"method": "r²SCAN+rVV10", "program": "dft", "energy_above_hull_meV_per_atom": 260, "magnetic_order": "none"}, "notes_on_the_results": {"notes": ["Without the coupling, neither edge is a threefold level that lies clear of the other bands, so no split-off energy is given.", "The remaining notes are on the crystal's structure and ground state.", "Its volume ends 5% smaller than in the measured structure from which it began. The calculation leaves out thermal and zero-point expansion.", "In our tests on crystals of molecules, so narrow a gap in r²SCAN+rVV10 was typically 25 to 40% narrower than HSE06's, which may itself be too narrow."]}, "run_times": {"this_property": ["r²SCAN single point, 2 runs (58 atoms): 6 s (3×3×3 k-mesh) and 24 s (80 k-points) on 16 vCPUs.", "r²SCAN single point with band energies, 2 runs (58 atoms, 3×3×3 k-mesh): 13 s (bands at 90 k-points) and 34 s (bands at 30 k-points) on 16 vCPUs.", "r²SCAN+SOC single point with band energies (58 atoms, 3×3×3 k-mesh, with a search for the band edges over many further k-points): 17 s on 16 vCPUs (AMD EPYC).", "Together these used 25 vCPU-minutes."]}}